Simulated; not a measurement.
{"formula": "C14H17ClN2OS2", "space_group": "P-1", "property": "orbital make-up of the electronic states", "method": {"name": "r²SCAN+rVV10, with Löwdin's projections of the states", "program": "our DFT code", "known_error": "In our tests on 61 crystals, our DFT code and VASP agreed within 0.05 eV on a centre and 1 point on a share nine times in ten, but another choice of orbitals often changes a share by 10 to 60% of itself, and typically moves a centre by 0.1 eV, or by 0.3 for an early metal's d and 0.7 for a metal's p."}, "notes": ["Our DFT code projects the states on free atoms' orbitals, made orthogonal by Löwdin's method, and our own script averages over energy, so counts and shares are approximate.", "A shell's centre is the mean energy of the middle 80% of its filled states, over all its element's atoms, and its marks are the means around their 10% and 90% points. Its count includes its share of the bonds, so a formally empty shell has one too.", "Energies are from the valence-band top, and states are counted down to −12 eV. A shell may have gaps between its marks, so its centre is a mean and needn't be a level. Weight in a distant band can pull a mark far out, and the centre too.", "The shares of the highest filled and the lowest empty state are means over any states that are degenerate with them. Those within 0.3 eV can differ, since a flatter band nearby can outweigh that state.", "The rest of the states lies in shells that aren't named, such as most elements' outer s, or in no orbital, as between the atoms.", "The remaining notes are on the crystal's structure and ground state.", "In a crystal of molecules, the gap in r²SCAN+rVV10 was typically 35 to 45% narrower than by G₀W₀ in our tests."], "caution": "Some of these results are doubtful; see the notes after them.", "values": {"filled_shells": {"C 2p": {"electrons_per_atom": 2.8, "centre_eV": -5.27, "lower_mark_eV": -9.2, "upper_mark_eV": -1.9}, "H 1s": {"electrons_per_atom": 0.7, "centre_eV": -5.74, "lower_mark_eV": -9.9, "upper_mark_eV": -3.0}, "O 2p": {"electrons_per_atom": 4.6, "centre_eV": -3.43, "lower_mark_eV": -7.0, "upper_mark_eV": -1.0}, "N 2p": {"electrons_per_atom": 3.3, "centre_eV": -5.83, "lower_mark_eV": -10.4, "upper_mark_eV": -0.8}, "S 3p": {"electrons_per_atom": 4.1, "centre_eV": -2.31, "lower_mark_eV": -6.5, "upper_mark_eV": -0.4}, "Cl 3p": {"electrons_per_atom": 5.1, "centre_eV": -3.45, "lower_mark_eV": -6.9, "upper_mark_eV": -1.8}}, "shares_within_0.3_eV_of_the_valence_band_top_percent": {"C 2p": 54, "N 2p": 14, "Cl 3p": 13, "S 3p": 13, "O 2p": 5, "the rest": 1}, "shares_within_0.3_eV_of_the_conduction_band_bottom_percent": {"C 2p": 47, "S 3p": 21, "N 2p": 18, "H 1s": 4, "the rest": 10}, "shares_of_the_highest_filled_state_percent": {"C 2p": 55, "Cl 3p": 19, "N 2p": 12, "S 3p": 10, "O 2p": 3, "the rest": 1}, "shares_of_the_lowest_empty_state_percent": {"C 2p": 46, "S 3p": 21, "N 2p": 18, "H 1s": 4, "the rest": 10}}, "structure": {"cell": {"a": 7.085, "b": 10.708, "c": 10.561, "alpha": 82.78, "beta": 71.8, "gamma": 71.61}, "sites": [["C", "2i", 0.0309, 0.1781, 0.4534], ["C", "2i", 0.0253, 0.6727, 0.5427], ["C", "2i", 0.1011, 0.6453, 0.0433], ["C", "2i", 0.0934, 0.5391, 0.1344], ["C", "2i", 0.125, 0.9136, 0.6769], ["C", "2i", 0.1545, 0.1731, 0.8118], ["C", "2i", 0.2415, 0.6239, 0.9157], ["C", "2i", 0.2271, 0.6199, 0.4332], ["C", "2i", 0.2227, 0.4137, 0.0968], ["C", "2i", 0.2809, 0.0301, 0.8285], ["C", "2i", 0.3343, 0.8144, 0.4583], ["C", "2i", 0.3709, 0.4993, 0.8785], ["C", "2i", 0.3594, 0.3945, 0.9694], ["C", "2i", 0.3995, 0.6649, 0.4532], ["H", "2i", -0.0142, 0.5553, 0.2333], ["H", "2i", 0.0251, 0.1639, 1.0117], ["H", "2i", 0.0425, 0.6292, 0.6396], ["H", "2i", 0.0528, 0.1354, 0.5491], ["H", "2i", 0.1028, 0.3517, 0.4749], ["H", "2i", 0.1711, 0.1369, 0.374], ["H", "2i", 0.2039, 0.9807, 0.9168], ["H", "2i", 0.2021, 0.6575, 0.3365], ["H", "2i", 0.2514, 0.7066, 0.8458], ["H", "2i", 0.2166, 0.3303, 0.1661], ["H", "2i", 0.2701, 0.5125, 0.4325], ["H", "2i", 0.3023, 0.8588, 0.365], ["H", "2i", 0.4296, 0.0306, 0.8396], ["H", "2i", 0.4312, 0.6229, 0.5472], ["H", "2i", 0.4557, 0.8492, 0.4711], ["H", "2i", 0.4823, 0.484, 0.7807], ["H", "2i", 0.455, 0.3661, 0.6266], ["O", "2i", 0.176, 0.2325, 0.7039], ["N", "2i", 0.0266, 0.2257, 0.9298], ["N", "2i", 0.1403, 0.8594, 0.5659], ["S", "2i", 0.0963, 0.0392, 0.1981], ["S", "2i", 0.3609, 0.934, 0.6838], ["Cl", "2i", 0.4759, 0.7621, 0.0772]], "relaxed_in": "r²SCAN+rVV10", "starting_structure": "a measured one from the Crystallography Open Database"}, "ground_state": {"method": "r²SCAN+rVV10", "program": "our DFT code", "energy_above_hull_meV_per_atom": 186, "magnetic_order": "none"}, "notes_on_the_results": {"notes": ["What a shell has below the lowest energy that is counted, as in the 2s bands of N, O and F, is left out, so its count can be short. That limit may run through a band here, so the marks and centres of N 2p may depend on it.", "The remaining notes are on the crystal's structure and ground state.", "Its volume ends 6% smaller than in the measured structure from which it began. The calculation leaves out thermal and zero-point expansion."]}, "run_times": {"this_property": ["Our DFT code, r²SCAN+rVV10 single point with density of states (74 atoms, 36 k-points, 324-point k-mesh for the density of states): 2.1 min on 16 vCPUs (AMD EPYC)."]}}